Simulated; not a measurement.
{"formula": "NbP2", "space_group": "C2/m", "property": "surface energy and work function", "of": {"face": "(0 0 1)", "terminations": ["half a plane of P, with P at 0.35 Å beneath it as cut", "half a plane of P, with Nb at 1.80 Å beneath it as cut"]}, "method": {"name": "r²SCAN on a slab", "program": "dft", "known_error": "In our r²SCAN tests, work functions were 0.2 eV too low on average and up to 0.7 (37 faces of 16 crystals), and five elements' mean surface energies within 21% of measurement; compounds' are untested."}, "notes": ["The surface stress is rough: in our test on one face of a metal, it went from 0.8 to 1.9 N/m with the mesh and the thickness.", "The cut leaves half of one plane on each side, and a face that ends in a whole plane can have very different values.", "The cut breaks 17.1 Nb–P (2.58 Å) and 3.4 P–P (2.20 Å) bonds per nm², for the two new faces together.", "The slab's two sides differ, so its energy and stress are their means, and any pair of numbers is in the order of the terminations.", "The slab is bare and stoichiometric. A learned potential (PET-OMat) chose its cut and starting positions, from which r²SCAN relaxed it, with its middle held. A reconstruction may have been missed, and no other thickness was tried."], "caution": "Some of these results are doubtful; see the notes after them.", "structure": {"cell": {"a": 8.874, "b": 3.294, "c": 7.558, "beta": 119.06}, "sites": [["Nb", "4i", 0.1598, 0, 0.2008], ["P", "4i", 0.1332, 0, 0.5265], ["P", "4i", 0.4032, 0, 0.0988]], "relaxed_in": "r²SCAN", "starting_structure": "a calculated one from the Materials Project", "slab": {"atoms": 24, "thickness_A": 13.2, "surface_cell": {"a": 3.29, "b": 8.87, "gamma": 90.0}}}, "values": {"mean_surface_energy_J_per_m2": 1.71, "work_function_eV": [4.86, 4.3], "mean_tensile_surface_stress_averaged_over_directions_N_per_m": 2.0, "outer_atoms_move_out_from_slab_middle_A": [{"P": 0.36}, {"P": -0.72}]}, "ground_state": {"method": "r²SCAN", "program": "dft", "energy_above_hull_meV_per_atom": 0, "magnetic_order": "none"}, "notes_on_the_results": {"notes": ["Relaxing moves P atoms by up to 1.2 Å, so the values are of a face that has rearranged, and may no longer end as it was cut.", "Another cut of this face gives 1.73 J/m², as the mean of its two sides."]}, "run_times": {"this_property": ["The learned potential PET-OMat, first guess at the structure, which DFT may not use (6 atoms): 8 s on 4 vCPUs (AMD EPYC).", "The learned potential PET-OMat, screening and relaxations of candidate slabs, 3 runs (at most 112 atoms): from 28 s (1 face) to 3.6 min (13 faces) on 16 vCPUs, summing to 4.5 min.", "r²SCAN relaxation in a fixed cell, 4 runs (cell with vacuum): from 16 s (12 atoms, 121 k-points, 6 steps) to 38 s (24 atoms, 55 k-points, 9 steps) on 16 vCPUs (AMD EPYC), summing to 1.9 min.", "r²SCAN single point, 8 runs: from 16 s (6 atoms, 2,261 k-points) to 32 s (24 atoms, 119 k-points, cell with vacuum) on 16 vCPUs (AMD EPYC), summing to 3.0 min.", "Together these used 2.5 vCPU-hours.", "These runs were for 4 cuts of its faces together."]}}